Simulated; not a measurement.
{"formula": "ZrPdAg", "space_group": "P6_3/mmc", "property": "orbital make-up of the electronic states", "method": {"name": "r²SCAN, with Löwdin's projections of the states", "program": "our DFT code", "known_error": "In our tests on 61 crystals, our DFT code and VASP agreed within 0.05 eV on a centre and 1 point on a share nine times in ten, but another choice of orbitals often changes a share by 10 to 60% of itself, and typically moves a centre by 0.1 eV, or by 0.3 for an early metal's d and 0.7 for a metal's p."}, "notes": ["Our DFT code projects the states on free atoms' orbitals, made orthogonal by Löwdin's method, and our own script averages over energy, so counts and shares are approximate.", "A shell's centre is the mean energy of the middle 80% of its filled states, over all its element's atoms, and its marks are the means around their 10% and 90% points. Its count includes its share of the bonds, so a formally empty shell has one too.", "Energies are from the Fermi level, and states are counted down to −12 eV, or −17 for Zr 4d. A shell may have gaps between its marks, so its centre is a mean and needn't be a level. Weight in a distant band can pull a mark far out, and the centre too.", "Densities of states are of both spins, and are converged to about 5%, except beside narrow peaks and in dips. Those at the Fermi level are averaged over about 0.1 eV, so beside a steep edge they take in its tail.", "The rest of the states lies in shells that aren't named, such as most elements' outer s, or in no orbital, as between the atoms. Most metals' empty p shells aren't projected on, so their neighbours' counts and shares take in part of that weight."], "values": {"filled_shells": {"Zr 4d": {"electrons_per_atom": 3.0, "centre_eV": -2.44, "lower_mark_eV": -5.5, "upper_mark_eV": -0.3}, "Pd 4d": {"electrons_per_atom": 9.2, "centre_eV": -3.76, "lower_mark_eV": -5.2, "upper_mark_eV": -2.8}, "Ag 4d": {"electrons_per_atom": 9.8, "centre_eV": -5.12, "lower_mark_eV": -6.0, "upper_mark_eV": -3.5}}, "states_at_the_fermi_level_per_eV_per_atom": 0.63, "mean_states_per_eV_per_atom_in_ranges_from_the_fermi_level": {"−1.5 to 0 eV": 0.55, "−0.3 to 0 eV": 0.63, "0 to 0.3 eV": 0.71, "0 to 1.5 eV": 0.62}, "shares_at_the_fermi_level_percent": {"Zr 4d": 61, "Pd 4d": 7, "Ag 4d": 4, "the rest": 27}, "states_at_the_fermi_level_per_eV_per_atom_of_its_element": {"Zr 4d": 1.16, "Pd 4d": 0.13, "Ag 4d": 0.084}}, "structure": {"cell": {"a": 4.746, "c": 5.562}, "sites": [["Zr", "2c", "1/3", "2/3", 0.25], ["Pd", "2d", "1/3", "2/3", 0.75], ["Ag", "2a", 0, 0, 0]], "relaxed_in": "r²SCAN", "starting_structure": "a calculated one from the Alexandria database"}, "ground_state": {"method": "r²SCAN", "program": "our DFT code", "energy_above_hull_meV_per_atom": 49, "magnetic_order": "none"}, "notes_on_the_results": {"notes": ["Within 1.5 eV of the Fermi level the density of states, per eV and atom and averaged over about 0.1 eV, is highest (0.89) at +0.35 eV. It stays above half of that from −1.63 to +1.23 eV, which reaches beyond those 1.5 eV. Within 1.5 eV of the Fermi level it is lowest (0.41) at +1.35 eV.", "The remaining notes are on the crystal's structure and ground state.", "The crystal lies 49 meV per atom above another structure of this formula, one from OQMD in space group I4mm."]}, "run_times": {"this_property": ["Our DFT code, r²SCAN single point with density of states (6 atoms, 567 k-points, 3,072-point k-mesh for the density of states): 48 s on 4 vCPUs (Intel Xeon)."]}}